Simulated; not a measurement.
{"formula": "MoPdP2", "space_group": "P6_3/mmc", "property": "optical response and colour of a metal", "method": {"name": "r²SCAN", "program": "dft", "known_error": "In our tests on 21 metals, its reflectance near 633 nm missed the measured one by 4 percentage points in the median, but by 19 to 28 in copper, TiN and AuAl₂, and in an earlier test by 38 in VN."}, "notes": ["The spectrum is that of independent particles, without local fields or spin–orbit coupling. The free electrons' damping isn't calculated, but taken as 0.1 eV. The transitions between bands are smeared by 0.1 eV, and their lifetimes, which would smooth peaks and dips, are left out.", "A reflectance is a flat surface's at normal incidence, and the colour is that of its mirror reflection in daylight. They and ε are means over polarisations. The film is free-standing and has that mean ε, and the sunlight is AM1.5G. The sphere is far smaller than the wavelength, and a value for a range is a mean over photon energy. The dip is the lowest clear local minimum from 390 to 750 nm, and its place is only rough.", "The lowest plasmon is taken as the first energy at which ε₁ rises through zero with an ε₂ under 2, or under 5 if that zero is sharp. The strongest peak of energy loss can lie far higher. Over 8 eV ε₁ often grazes zero, so the plasmon can be many eV wide, and another zero could have counted. Its energy hasn't been tested against measurement."], "structure": {"cell": {"a": 3.424, "c": 11.867}, "sites": [["Mo", "2b", 0, 0, 0.25], ["Pd", "2a", 0, 0, 0], ["P", "4f", "1/3", "2/3", 0.1276]], "relaxed_in": "r²SCAN", "starting_structure": "a calculated one from the Alexandria database"}, "values": {"unscreened_plasma_energy_of_free_electrons_eV": 3.16, "least_unscreened_plasma_energy_over_polarisations_eV": 2.98, "polarisation_of_plasmon_and_onset": "along c", "lowest_plasmon_eV": 20.57, "interband_onset_eV": null, "reflectance_percent": {"450 nm": 46, "550 nm": 50, "633 nm": 50, "650 nm": 49}, "permittivity_at_633_nm": {"ε1": 11, "ε2": 22}, "dip_in_reflectance": {"wavelength_nm": 430, "reflectance_percent": 45}, "interband_ε2": {"0.5 eV": 26, "0.75 eV": 26, "1 eV": 28, "1.25 eV": 22, "1.5 eV": 18, "2 eV": 23, "3 eV": 16, "5 eV": 11}, "colour_CIELAB": {"L*": 76, "a*": -1, "b*": 3, "C*": 4}, "sunlight_absorbed_by_an_opaque_piece_percent": 50, "daylight_through_a_10_nm_film_percent": 22, "width_of_hyperbolic_range_eV": 0.0, "absorption_of_a_small_sphere_in_water_um2_per_um3": {"400 to 700 nm": 11, "700 to 1350 nm": 4.9}, "mean_interband_ε2_from_800_to_2500_nm": 24}, "ground_state": {"method": "r²SCAN", "program": "dft", "energy_above_hull_meV_per_atom": 76, "magnetic_order": "none"}, "notes_on_the_results": {"notes": ["The free electrons' plasma energy is 3.16 eV (3.0 across c and 3.5 along c). The plasmon is given for light polarised along c, where the crystal conducts best. That polarisation's ε₁ first rises through zero at 0.67 eV, but with an ε₂ of 25 that is too damped to count as a plasmon. The lowest zero that is sharp, or has little loss, is the plasmon at 20.57 eV.", "Up to 8 eV, the mean ε₂ of the transitions between bands has local peaks of 23 at 2.0 eV, 14 at 4.1 eV and 13 at 6.0 eV. For light polarised along c, the ε₂ of the transitions between bands is already over 1 at 0.3 eV, the lowest energy that is looked at, so no onset is given. A clear window, in which it stays under 1 just above the plasmon, is looked for only where the plasmon lies under 5 eV.", "At 633 nm, depending on the polarisation, it reflects 53% across c and 44% along c, a contrast of 9 points.", "The absorption of a small sphere of it in water has no strong, clear peak between 0.5 and 5 eV, but rises to 41 μm² per μm³ by 5 eV. The sphere's plasmon needs ε₁ near −3.5 and a small ε₂.", "From 4.79 eV to 5.30 eV, ε₁ is negative for one polarisation and positive for another, and that is the widest of several such stretches. But to count as hyperbolic it has to be larger in size than ε₂ in both, and no such range is 0.05 eV wide. Within that stretch it comes nearest at 4.88 eV, where ε is 1.7 + 10i across c and −0.78 + 15i along c."]}, "run_times": {"this_property": ["r²SCAN single point with independent-particle optics (8 atoms, 676 k-points, 101 bands, k·p interpolation between the k-points): 61 s on 4 vCPUs (AMD EPYC)."]}}